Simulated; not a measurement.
{"property": "XPS core-level shifts at a defect", "host": "monoclinic HfO₂", "formula": "HfO2", "space_group": "P2_1/c", "defect": "Si on a site of Hf next to a vacancy of O", "symbol": "Si_Hf–v_O(0)", "charge": 0, "series": ["Core-level shifts of Si in monoclinic HfO₂", "Core-level shifts of the host's atoms around a guest on a site of Hf next to a vacancy of O in monoclinic HfO₂"], "method": "Every value is calculated by DFT, and not measured, in the plane-wave PAW program VASP 6.6.1. The cell has 144 sites, on a lattice from r²SCAN in our DFT code, with one mean-value k-point, a cutoff of 410 eV and the PAW files Hf_sv_GW, O and Si_GW. The start is the lowest state of this charge in an earlier search of many sites, shapes and spins, in r²SCAN and HSE06. Its relaxation is in the meta-GGA r²SCAN, as a closed shell. That state's bonds, charges and core levels are used to choose at most three atoms, within 5.5 Å of the defect. On that structure, r²SCAN, the screened hybrid HSE06 and the GGA PBEsol give each one's binding energy as the difference of two total energies (ΔSCF), without and with a whole core hole. Its electron leaves the cell, the valence electrons relax, and the atoms and the other core electrons are held. The hole has no spin, and there is no spin–orbit coupling. Such an energy holds a constant of the PAW file, so only its shift is given, from a reference in the same supercell. Our own code aligns each cell with the perfect one by its far atoms' core levels, and takes out the potential of a charged defect's images, as Kumagai and Oba's point charges (Phys. Rev. B 89, 195205) in the crystal's calculated static permittivity. Bader charges are from critic2, with the smooth valence density summed in the whole density's basins, so they can differ from all-electron ones. The warm-ups start from neutral atoms' density, which in a charged cell draws a harmless warning from VASP's mixer (BRMIX).", "definitions": "A positive shift is to a higher binding energy. It's that between two peaks of one sample, with one Fermi level, in the limit of few defects. A defect that moves the Fermi level also moves all the peaks together, which isn't counted. A charged defect's own potential is counted, with no screening by free carriers or by a nearby defect of the other sign. The initial-state part is from the Kohn–Sham core level in the ground state, and the screening part is the rest, which is negative where the electrons screen the hole better than at the reference. The final state is the one that an SCF with a closed shell reached, and there are no satellites, widths or intensities. Few atoms lie beside a dilute defect, so a shift doesn't show that its peak could be seen. A small v is a vacancy.", "lab_check": "This method missed its lab check, whose mark was a mean miss of 25%. On 36 shifts of a host's atom with one or two known bonds changed, r²SCAN's mean miss was 0.63 eV, or 56% of the measured shifts' mean size (59% in HSE06 and 52% in PBEsol). Of the 34 that were measured at 0.3 eV or more, it gave 33 the right sign and 1 almost no shift, but it gave the smaller shift of Si–H in silicon the wrong sign. All are lines of O, C, Si, Ge or As, so no metal's line was checked, and none was measured at a lone defect in a bulk crystal. They are of the same bond at a surface, at an interface or in a film, where its strain, screening and charge differ. Our shift was too large in 13 of the 14 where our defect was charged (mostly O–H), and too small in 15 of the 22 where it was neutral. On 6 shifts between two forms of a guest, mostly in heavily doped or implanted samples, r²SCAN's mean miss was 2.55 eV (89%), with every sign right. Most of that miss is from two shifts in SiO₂ between forms of opposite charge, which it made about 2.5 times too large.", "known_error": "In our tests in r²SCAN, a cell about twice as large moved 35 shifts at 16 charged defects by a mean 0.02 eV (1.5% of their mean size) and at most 0.08, and 12 shifts at 6 neutral ones by a mean 0.04 eV (6%) and at most 0.15, at a deep defect in silicon. A cutoff of 600 eV with harder PAW files for the light elements moved 20 shifts by a mean 0.01 eV (0.7%). Like atoms' core levels in the perfect cells differ by up to 0.04 eV, and mostly by under 0.01, so a shift of under 0.1 eV means little. Searching 61 defects again, with three times the random moves, found a lower state at 7 of their 183 stable charges (4%).", "notes": ["In our tests on a few gas molecules, the frozen core of this PAW file for Si made Si 2p shifts about 10% larger than all-electron ΔSCF's in PySCF with bonds to F or Cl, and about 20% with bonds to O.", "In our tests on a few gas molecules, this PAW file for Hf, with its frozen core, made Hf 4f shifts from the HfO₂ molecule's line about 0.3 eV (19%) larger than all-electron ΔSCF's in PySCF."], "lines": [{"line": "Si 2p", "atom": "Si1", "which": "the defect's own Si", "neighbours_in_r²SCAN": "3 O at 1.70 to 1.82 Å", "Bader_charge_in_r²SCAN_e": 1.86, "against": "the line of Si_Hf(0) in the same crystal", "shift_eV": {"r²SCAN": -1.86, "HSE06": -1.85, "PBEsol": -1.61}, "agreement_between_methods": "The three methods agree on the sign. They span 0.25 eV, or 14% of their mean size.", "parts_in_r²SCAN_eV": {"initial_state": -1.21, "screening": -0.65}, "alignment_and_images_included_in_r²SCAN_eV": -0.04, "reference_sites_in_r²SCAN": [{"neighbours": "4 O at 1.64 to 1.73 Å", "Bader_charge_e": 3.15}]}, {"line": "O 1s", "atom": "O2", "which": "the O whose bonds the defect changes most, or one of several such, which is on or near a site of its own, 1.7 Å from the nearest part of the defect", "neighbours_in_r²SCAN": "1 Si at 1.70 Å and 2 Hf at 2.11 to 2.20 Å", "Bader_charge_in_r²SCAN_e": -1.49, "against": "the line of O on the same kind of site in the perfect crystal", "shift_eV": {"r²SCAN": 0.51, "HSE06": 0.49, "PBEsol": 0.48}, "shift_from_the_mean_line_of_all_its_sites_eV": {"r²SCAN": 0.27, "HSE06": 0.23, "PBEsol": 0.25}, "agreement_between_methods": "The three methods agree on the sign. They span 0.03 eV, or 6% of their mean size.", "parts_in_r²SCAN_eV": {"initial_state": 0.37, "screening": 0.14}, "alignment_and_images_included_in_r²SCAN_eV": -0.1, "reference_sites_in_r²SCAN": [{"share": 0.5, "neighbours": "4 Hf at 2.14 to 2.25 Å", "Bader_charge_e": -1.35, "shift_from_the_mean_eV": 0.24}, {"is_this_atom's": true, "share": 0.5, "neighbours": "3 Hf at 2.04 to 2.14 Å", "Bader_charge_e": -1.29, "shift_from_the_mean_eV": -0.24}]}, {"line": "Hf 4f", "atom": "Hf5", "which": "the Hf whose bonds the defect changes most, or one of several such, which is on or near a site of its own, 2.2 Å from the nearest part of the defect", "neighbours_in_r²SCAN": "6 O at 2.01 to 2.16 Å", "Bader_charge_in_r²SCAN_e": 2.6, "against": "the line of Hf in the perfect crystal", "shift_eV": {"r²SCAN": 0.21, "HSE06": 0.26, "PBEsol": 0.2}, "agreement_between_methods": "The three methods agree on the sign. They span 0.06 eV, or 27% of their mean size.", "parts_in_r²SCAN_eV": {"initial_state": 0.35, "screening": -0.14}, "alignment_and_images_included_in_r²SCAN_eV": -0.1, "reference_sites_in_r²SCAN": [{"neighbours": "7 O at 2.04 to 2.25 Å", "Bader_charge_e": 2.65}]}], "structure_in_r²SCAN": {"shape": "One Si lies 0.66 Å from a 7-fold site of Hf, with 3 O at 1.70 to 1.82 Å. A 3-fold site of O is empty, 1.92 Å from the Si. The empty site of O is of kind 2 of 2, which has 3 Hf at 2.04 to 2.14 Å in the perfect crystal.", "largest_force_eV_per_Å": 0.03, "triplet_above_the_closed_shell_at_this_structure_and_k_point_eV": 2.08, "nearest_and_most_shifted_atoms": {"columns": "atom, x, y and z (Å from the defect's middle), Bader charge (e), and initial-state shift (eV; Hf 4f, O 1s and Si 2p) from its own site in the perfect crystal, or for one of the defect's own atoms from its reference", "rows": ["Si1 -0.650 0.702 0.058 +1.86 -1.21", "O2 0.006 1.914 -0.939 -1.49 +0.37", "O3 -0.131 1.251 1.612 -1.47 +0.47", "O4 -2.276 1.383 0.529 -1.48 +0.28", "Hf5 1.881 -2.321 -0.844 +2.60 +0.35", "Hf6 1.432 -0.032 1.934 +2.54 +0.10", "O7 2.742 -1.184 0.783 -1.39 +0.54", "O8 1.056 -1.504 -2.582 -1.30 +0.16", "O9 -2.276 -1.316 0.943 -1.29 -0.54", "O10 0.089 -3.221 -0.980 -1.30 +0.14", "O11 0.194 -1.510 2.525 -1.31 +0.17", "O12 -2.313 1.545 -2.140 -1.30 -0.68", "O13 2.456 1.482 0.642 -1.36 +0.11", "O14 -1.811 -1.173 -1.859 -1.29 -0.73", "Hf15 -1.506 2.604 2.321 +2.64 +0.02", "O16 3.414 -1.101 -1.760 -1.36 +0.04", "O17 2.891 -3.745 -1.966 -1.34 +0.39"]}, "references": {"Si_Hf(0)": "One Si lies 0.52 Å from a 7-fold site of Hf, with 4 O at 1.64 to 1.73 Å."}, "primitive_cell_Å": ["5.1136 0.0000 -0.0068", "0.0000 5.1816 0.0000", "-0.8647 0.0000 5.2237"], "supercell_matrix": [[-1, 2, -1], [1, 2, 1], [2, -1, -1]], "nearest_image_Å": 12.4}, "run_times": ["r²SCAN relaxation in VASP, with core levels and a triplet's single point, 2 runs (143 to 144 atoms): 533 to 1,260 s each on 16 vCPUs (AMD EPYC, Intel Xeon).", "r²SCAN relaxation of the perfect cell in VASP, with core levels and Bader charges (144 atoms): 341 s on 16 vCPUs (AMD EPYC).", "r²SCAN single point in VASP, and its Bader charges in critic2, 3 runs (143 to 144 atoms): 196 to 514 s each on 16 vCPUs (AMD EPYC, Intel Xeon).", "r²SCAN single points without a core hole and with each, in VASP, from a semilocal warm-up, 4 runs (143 to 144 atoms): 379 to 891 s each on 16 vCPUs (AMD EPYC).", "HSE06 single point without a core hole, in VASP, from a semilocal warm-up, 3 runs (143 to 144 atoms): 1,096 to 2,164 s each on 16 vCPUs (AMD EPYC, Intel Xeon).", "HSE06 single point with a core hole, in VASP, from a semilocal warm-up, 7 runs (143 to 144 atoms): 1,254 to 2,163 s each on 16 vCPUs (AMD EPYC, Intel Xeon).", "PBEsol single points without a core hole and with each, in VASP, from a semilocal warm-up, 4 runs (143 to 144 atoms): 199 to 571 s each on 16 vCPUs (AMD EPYC, Intel Xeon).", "PBEsol single point without a core hole, in VASP, from a semilocal warm-up (144 atoms): 222 s on 16 vCPUs (AMD EPYC)."]}